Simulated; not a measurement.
{"formula": "TaNbO5", "space_group": "P2_1/c", "property": "band gap", "method": {"name": "HSE06, without phonons or spin–orbit coupling, but for the values that name the coupling", "program": "dft"}, "notes": ["The change that spin–orbit coupling makes to the gap is from HSE06 made self-consistent with it.", "The remaining notes are on the crystal's structure and ground state.", "Another structure of this formula, one from our own calculations in space group P-1, lies 86 meV per atom below the crystal."], "structure": {"cell": {"a": 14.183, "b": 5.681, "c": 14.202, "beta": 120.06}, "sites": [["Ta", "4e", 0.1554, 0.2386, 0.0942], ["Ta", "4e", 0.3451, 0.7371, 0.939], ["Nb", "4e", 0.0554, 0.7433, 0.2032], ["Nb", "4e", 0.4451, 0.2425, 0.1478], ["O", "4e", 0.0054, 0.0227, 0.2433], ["O", "4e", 0.0767, 0.2439, 0.4438], ["O", "4e", 0.116, 0.0175, 0.6518], ["O", "4e", 0.1247, 0.5392, 0.6378], ["O", "4e", 0.1962, 0.7527, 0.3404], ["O", "4e", 0.3037, 0.2442, 0.6427], ["O", "4e", 0.383, 0.5199, 0.5362], ["O", "4e", 0.379, 0.0417, 0.5128], ["O", "4e", 0.422, 0.7368, 0.3658], ["O", "4e", 0.4955, 0.521, 0.2378]], "relaxed_in": "r²SCAN", "starting_structure": "a calculated one from the Materials Project"}, "values": {"band_gap_eV": 4.09, "gap_type": "direct", "valence_top_at": "Γ", "conduction_bottom_at": "Γ", "least_direct_gap_eV": 4.09, "band_gap_with_spin_orbit_eV": 4.07, "least_direct_gap_with_spin_orbit_eV": 4.07}, "ground_state": {"method": "r²SCAN", "program": "dft", "energy_above_hull_meV_per_atom": 89, "band_gap_eV": 3.13, "band_gap_with_spin_orbit_eV": 3.1, "magnetic_order": "none"}, "notes_on_the_results": {"on_the_method": {"known_error": "In our tests on 35 oxides of early transition metals to which it gave over 4 eV, HSE06's gap was always wider than the measured one, mostly an edge of absorption, by 1.0 eV on average."}}, "run_times": {"this_property": ["HSE06 single point with band energies (56 atoms, 8 k-points, bands at 4 k-points): 48 s on 32 vCPUs (AMD EPYC).", "HSE06 single point (56 atoms, 9 k-points): 28 s on 32 vCPUs (AMD EPYC).", "HSE06+SOC single point (56 atoms, 9 k-points): 4.0 min on 32 vCPUs (AMD EPYC).", "Together these used 2.8 vCPU-hours."]}}